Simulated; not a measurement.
{"formula": "Sc5ZrNi4", "space_group": "P4/mmm", "property": "electric field gradients and quadrupole couplings", "method": {"name": "r²SCAN", "program": "dft", "known_error": "In our tests on 74 crystals, none a known magnet or with a U, 83 quadrupole couplings lay typically 10% from the measured ones, but small ones can be far off, and in four salts with nearly degenerate d orbitals Fe's Mössbauer splittings were mostly 1.6 to 3 times too large."}, "notes": ["The gradients are those of the magnetic state, whose order, uneven filling of the orbitals or slight distortion can give a site a gradient or an asymmetry that the structure's symmetry forbids. An NQR line leaves out the hyperfine field of that order, which would split it."], "caution": "Some of these results are doubtful; see the notes after them.", "structure": {"cell": {"a": 3.158, "c": 17.252}, "sites": [["Sc", "1a", 0, 0, 0], ["Sc", "2g", 0, 0, 0.1826], ["Sc", "2g", 0, 0, 0.3634], ["Zr", "1d", 0.5, 0.5, 0.5], ["Ni", "2h", 0.5, 0.5, 0.0914], ["Ni", "2h", 0.5, 0.5, 0.2727]], "relaxed_in": "r²SCAN", "starting_structure": "a calculated one from the Alexandria database"}, "values": {"sites": null}, "ground_state": {"method": "r²SCAN", "program": "dft", "energy_above_hull_meV_per_atom": 38, "magnetic_order": "antiferromagnetic", "kind_of_order_is_decided_in_this_method": false}, "notes_on_the_results": {"notes": ["The gradients are for atoms at rest. Vzz is the tensor's principal value of largest size, in 10²¹ V/m², and η its asymmetry. C_Q is the size of eQVzz/h, for ⁴⁵Sc, which has spin 7/2 and Q = −220 mb (Stone, IAEA, INDC(NDS)-0833, 2021). A site's number counts its element's sites in the structure's order. None is given as a value, since a gradient at Sc didn't settle.", "The gradient at Sc1 didn't settle, since its Vzz of about −0.01 changes by 0.11 on a coarser mesh of k-points.", "The gradient at Sc2 didn't settle, since its Vzz of about +0.25 changes by 0.08 on a coarser mesh of k-points.", "At Sc3, Vzz = −0.52 along c and η = 0, so ⁴⁵Sc has C_Q = 2.78 MHz and its highest NQR line at 0.595 MHz. A coarser mesh of k-points changes it by 6%.", "Vzz at other sites: Zr +2.00, Ni1 −0.42, Ni2 +0.35. Vzz at Ni1 is unsure, since it changes much with the k-points.", "At another element's site that isn't called unsure, a coarser mesh of k-points may change the gradient by up to a quarter, or by 0.04 × 10²¹ V/m² where it is small.", "The remaining notes are on the crystal's structure and ground state.", "The magnetic order is undecided, since the lowest states are too close to rank with confidence. Only some starts reach its moments, and DFT often gives such a metal moments that the real one lacks, so this one's may not be real."]}, "run_times": {"this_property": ["r²SCAN single point with electric field gradients, 2 runs (20 atoms, spin-polarised): 2.9 min (256 k-points) and 3.1 min (675 k-points) on 16 vCPUs (AMD EPYC)."]}}